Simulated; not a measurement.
{"formula": "YNi2As2", "space_group": "P4/nmm", "property": "relaxed structure and formation energy", "method": {"name": "r²SCAN", "program": "dft", "known_error": "On compounds other than oxides and halides in our tests, it missed measured formation enthalpies by 0.06 eV per atom and volumes by 1.6% on average. Its competing phases and elements may have used any of our builds. Put on one zero, their energies agreed within 0.13 meV per atom in nine of ten, but about one magnetic run in fifty ended in another state."}, "notes": ["A learned potential took the relaxation's first steps, and DFT finished it. No distortion of lower symmetry was looked for, except any that an order of spins or orbitals brings, so the crystal may be unstable against one.", "The hull is built from a list of measured and predicted phases of these elements, in the same method. Most of those were relaxed by a learned potential and then loosely by DFT, which in a few left the potential's cell as it was.", "In our tests the cohesive energies of 22 transition metals missed by 0.4 eV per atom on average, and a compound carries its elements' errors in proportion.", "The states at the Fermi level are averaged over about 0.1 eV.", "A label such as Ni1 counts that element's sites, in the structure's order.", "The formation energy is relative to hcp Y (ferromagnetic in r²SCAN, unlike the real metal; the moments lower that metal by about 40 meV per Y atom), ferromagnetic fcc Ni and black As (not its usual form)."], "caution": "Some of these results are doubtful; see the notes after them.", "values": {"formation_energy_eV_per_atom": -0.846, "energy_above_hull_meV_per_atom": 47, "cohesive_energy_eV_per_atom": 4.68, "band_gap_eV": 0.0, "states_at_fermi_level_per_eV_per_atom": 0.33, "unenhanced_sommerfeld_coefficient_mJ_per_K2_per_mol_of_atoms": 0.79, "density_g_per_cm3": 7.44, "volume_Å3_per_atom": 15.89, "magnetic_order": "none", "dimensions_of_bonding": 3, "is_polar": false, "nearest_neighbours_Å": {"Ni–As": 2.32, "Y–Ni": 3.09}, "neighbours": {"Y": "8 Ni (4 at 3.09 and 4 at 3.17 Å) and 8 As (4 at 3.12 and 4 at 3.13 Å) [1 more As at 3.51 Å]", "Ni1": "4 As at 2.39 Å, 4 Ni at 2.92 Å and 4 Y at 3.09 Å [NiAs₄ tetrahedron, angles 105 to 119°]", "Ni2": "5 As (1 at 2.32 and 4 at 2.35 Å) and 4 Y at 3.17 Å [distorted NiAs₅ square pyramid]", "As1": "4 Ni at 2.35 Å and 4 Y at 3.13 Å", "As2": "5 Ni (1 at 2.32 and 4 at 2.39 Å) and 4 Y at 3.12 Å"}, "lowest_mixture_of_other_formulas": [{"formula": "Y6Ni20As13", "space_group": "P-6", "share_of_atoms": 0.47, "formation_energy_eV_per_atom": -0.731, "structure_is_by_analogy": true}, {"formula": "Ni11As8", "space_group": "P4_12_12", "share_of_atoms": 0.275, "formation_energy_eV_per_atom": -0.309, "structure_is_from": "the Materials Project"}, {"formula": "YAs", "space_group": "Fm-3m", "share_of_atoms": 0.255, "formation_energy_eV_per_atom": -1.816, "structure_is_from": "the Materials Project"}], "energy_above_that_mixture_meV_per_atom": 47}, "structure": {"origin_choice": 2, "cell": {"a": 4.133, "c": 9.3}, "sites": [["Y", "2c", 0.25, 0.25, 0.2473], ["Ni", "2a", 0.75, 0.25, 0], ["Ni", "2c", 0.25, 0.25, 0.6204], ["As", "2b", 0.75, 0.25, 0.5], ["As", "2c", 0.25, 0.25, 0.87]], "relaxed_in": "r²SCAN", "before_relaxation": {"source": "a calculated one from the Open Quantum Materials Database", "space_group": "P4/nmm", "origin_choice": 2, "cell": {"a": 4.156, "c": 9.403}, "sites": [["Y", "2c", 0.25, 0.25, 0.2477], ["Ni", "2a", 0.75, 0.25, 0], ["Ni", "2c", 0.25, 0.25, 0.6222], ["As", "2b", 0.75, 0.25, 0.5], ["As", "2c", 0.25, 0.25, 0.8702]]}}, "notes_on_the_results": {"notes": ["Through its 8 As, Y shares faces with 4 Y and 5 Ni, edges with 4 Y and 4 Ni, and corners with 4 Y and 12 Ni. Through its 4 As, Ni1 shares edges with 4 Y and 4 Ni, and corners with 8 Y and 8 Ni (Ni–As–Ni 119 to 120°). Through its 5 As, Ni2 shares faces with 5 Y, edges with 4 Ni, and corners with 4 Y and 8 Ni (Ni–As–Ni 120 to 123°).", "Learned potentials relaxed some other structures of this formula and put them higher, and DFT didn't calculate them, so one may still be lower. The nearest is in space group I4/mmm, and is estimated to lie about 25 meV per atom higher.", "The relaxed crystal is itself among the listed phases, one built by analogy with a form of SmNi₂As₂.", "No lower state came from starting with parallel spins."]}, "run_times": {"relaxation_and_ground_state": ["The learned potential PET-OMat, first guess at the structure, which DFT may not use (10 atoms): 9 s on 4 vCPUs (Intel Xeon).", "r²SCAN single point, 5 runs (10 atoms): from 10 s (196 k-points, light settings) to 19 s (576 k-points) on 4 vCPUs (AMD EPYC), summing to 72 s.", "r²SCAN relaxation, 2 runs (10 atoms, 5 steps): 14 s (256 k-points) and 14 s (576 k-points) on 16 vCPUs.", "r²SCAN single point with band energies (10 atoms, 294 k-points, bands at 144 k-points): 10 s on 16 vCPUs (AMD EPYC).", "Together these used 16 vCPU-minutes."]}}